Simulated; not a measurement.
{"formula": "BiF3", "space_group": "P6_3/mmc", "property": "relaxed structure and formation energy", "method": {"name": "r²SCAN", "program": "dft", "known_error": "On oxides and halides in our tests, it missed measured formation enthalpies by 0.07 eV per atom and volumes by 1% on average. Its competing phases and elements may have used any of our builds. Put on one zero, their energies agreed within 0.13 meV per atom in nine of ten, but about one magnetic run in fifty ended in another state."}, "notes": ["A learned potential took the relaxation's first steps, and DFT finished it. No distortion of lower symmetry was looked for, except any that an order of spins or orbitals brings, so the crystal may be unstable against one.", "The values with spin–orbit coupling rest on a further run, with no atom moved. All the others leave it out. In our tests on four compounds of Pb, formation energies lay 0.12 eV per atom below measured enthalpies on average without the coupling, and 0.03 below with it.", "The hull is built from a list of measured and predicted phases of these elements, in the same method. Most of those were relaxed by a learned potential and then loosely by DFT, which in a few left the potential's cell as it was.", "Without spin–orbit coupling, which lowers free atoms of Tl, Pb, Bi and Po, the cohesive energy is too high.", "A label such as F1 counts that element's sites, in the structure's order.", "The formation energy is relative to rhombohedral Bi and F₂ molecules.", "The relaxed crystal is itself among the listed phases, one from the Materials Project.", "Without spin–orbit coupling, the gap in r²SCAN of a compound of Pb, Bi or Po can be far wider than the real one, as it is in PbTe and Bi₂Te₃.", "With spin–orbit coupling a gap in r²SCAN is usually too narrow, so it needn't be nearer the real one than the gap without."], "values": {"formation_energy_eV_per_atom": -2.572, "energy_above_hull_meV_per_atom": 40, "cohesive_energy_eV_per_atom": 3.8, "band_gap_eV": 5.87, "gap_is_direct": false, "least_direct_gap_eV": 5.88, "density_g_per_cm3": 8.57, "volume_Å3_per_atom": 12.89, "magnetic_order": "none", "formation_energy_with_spin_orbit_eV_per_atom": -2.413, "band_gap_with_spin_orbit_eV": 4.78, "least_direct_gap_with_spin_orbit_eV": 4.78, "dimensions_of_bonding": 3, "is_polar": false, "nearest_neighbours_Å": {"Bi–F": 2.35}, "neighbours": {"Bi": "11 F (2 at 2.35, 3 at 2.36 and 6 at 2.66 Å)", "F1": "3 Bi at 2.36 Å", "F2": "4 Bi (1 at 2.35 and 3 at 2.66 Å)"}, "lowest_mixture_of_other_formulas": [{"formula": "Bi2F7", "space_group": "P2_1/m", "share_of_atoms": 0.964, "formation_energy_eV_per_atom": -2.383, "structure_is_by_analogy": true}, {"formula": "Bi", "share_of_atoms": 0.036}], "energy_above_that_mixture_meV_per_atom": -274}, "measured": ["Measured on BiF3 (phase not stated): cohesive energy 3.47 eV per atom (heats of formation).", "Measured on BiF3 (cubic D03 type, Fm-3m): density 8.73 g/cm³.", "Measured on BiF3 (phase not stated): density 8.3 g/cm³.", "Measured on BiF3 (phase not stated): density 8.25 g/cm³ (293 K).", "Measured on BiF3 (phase not stated): formation enthalpy -909.2 kJ/mol (298.15 K).", "Measured on BiF3 (phase not stated): formation enthalpy -887 kJ/mol (298 K).", "Measured on BiF3 (Fm-3m): volume 12.10 Å³/atom (295 K, diffraction)."], "structure": {"cell": {"a": 4.079, "c": 7.155}, "sites": [["Bi", "2c", "1/3", "2/3", 0.25], ["F", "2b", 0, 0, 0.25], ["F", "4f", "1/3", "2/3", 0.5781]], "relaxed_in": "r²SCAN", "before_relaxation": {"source": "a calculated one from the Open Quantum Materials Database", "space_group": "P6_3/mmc", "cell": {"a": 4.036, "c": 7.094}, "sites": [["Bi", "2c", "1/3", "2/3", 0.25], ["F", "2b", 0, 0, 0.25], ["F", "4f", "1/3", "2/3", 0.5801]]}}, "notes_on_the_results": {"notes": ["Through its 11 F, Bi shares faces with 6 Bi, and edges with 6 Bi.", "The crystal lies 40 meV per atom above another structure of this formula, in space group Pnma. That structure has a formation energy of −2.612 eV per atom and 13.9 Å³ per atom, and is listed with 16 atoms in its primitive cell. On its own mesh of k-points, that structure's gap is 5.3 eV in r²SCAN.", "No moments survive from a start with parallel spins.", "The band gap is indirect, from a point near k = (0.5, 0, 0.47) to a point near k = (0.5, 0, 0.36). At their nearest, the two edges' k-points lie 0.10 Å⁻¹ apart. The least direct gap lies at a point near k = (0.5, 0, 0.41). Here k is in the reciprocal axes of the conventional cell."]}, "run_times": {"relaxation_and_ground_state": ["The learned potential PET-MAD, first guess at the structure, which DFT may not use (8 atoms): 14 s on 4 vCPUs (AMD EPYC).", "r²SCAN single point, 2 runs (8 atoms): 4 s (75 k-points) and 12 s (144 k-points, spin-polarised) on 4 vCPUs (Intel Xeon).", "r²SCAN relaxation, 2 runs (8 atoms): 12 s (144 k-points, 5 steps) and 13 s (486 k-points, 2 steps) on 4 vCPUs (Intel Xeon).", "r²SCAN single point with band energies, 3 runs (8 atoms, 144 k-points): from 7 s (bands at 9 k-points) to 11 s (bands at 66 k-points) on 4 vCPUs (Intel Xeon), summing to 27 s.", "r²SCAN+SOC single point with band energies (8 atoms, 75 k-points, bands at 12 k-points): 8 s on 4 vCPUs (Intel Xeon).", "r²SCAN+SOC single point with band energies (8 atoms, 75 k-points, with a search for the band edges over many further k-points): 6 s on 16 vCPUs (Intel Xeon).", "Together these used 7.6 vCPU-minutes."]}}